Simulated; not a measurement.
{"formula": "NbCo2", "space_group": "Fd-3m", "property": "surface energy and work function", "of": {"face": "(1 1 0)", "terminations": ["NbCo, with Co at 1.20 Å beneath it as cut", "Co, with NbCo at 1.20 Å beneath it as cut"]}, "method": {"name": "r²SCAN on a slab", "program": "dft", "known_error": "In our r²SCAN tests on four faces of Fe and Ni, work functions were 0.25 to 1.0 eV too low, and Fe's mean surface energy matched measurement; other magnets' are untested."}, "notes": ["The slab was started in the crystal's magnetic order, and no other was tried at the face.", "The surface stress is rough: in our test on one face of a metal, it went from 0.8 to 1.9 N/m with the mesh and the thickness.", "The moments are sizes, for each element's outermost atoms, however deep those lie. Each is within a sphere whose radius is about 0.4 of its atom's shortest bond, so a change in that bond at the face changes the value by that alone.", "The cut breaks 43.1 Nb–Co (2.81 Å), 18.5 Co–Co (2.40 Å) and 6.2 Nb–Nb (2.93 Å) bonds per nm², for the two new faces together.", "The slab's two sides differ, so its energy and stress are their means, and any pair of numbers is in the order of the terminations.", "The slab is bare and stoichiometric. A learned potential (PET-OMat) chose its cut and starting positions, from which r²SCAN relaxed it, with its middle held. A reconstruction may have been missed, and no other thickness was tried.", "The remaining notes are on the crystal's structure and ground state.", "r²SCAN puts the magnetic metals Cr, Fe and Co too low in energy beside many of their compounds, so one that has been made can seem unstable, most of all where that element is among its competing phases.", "r²SCAN can give a metal moments that are too large, or that the real one lacks, and can choose the wrong order."], "structure": {"origin_choice": 2, "cell": {"a": 6.777}, "sites": [["Nb", "8a", 0.125, 0.125, 0.125], ["Co", "16d", 0.5, 0.5, 0.5]], "relaxed_in": "r²SCAN", "starting_structure": "a measured one from the Crystallography Open Database", "slab": {"atoms": 30, "thickness_A": 12.0, "surface_cell": {"a": 4.79, "b": 6.78, "gamma": 90.0}}}, "values": {"mean_surface_energy_J_per_m2": 2.78, "work_function_eV": [4.12, 4.55], "mean_tensile_surface_stress_averaged_over_directions_N_per_m": 1.8, "outer_atoms_move_out_from_slab_middle_A": [{"Nb": -0.15, "Co": -0.16}, {"Co": -0.13}], "moment_within_spheres_of_topmost_atoms_μB": [{"Co": 1.7}, {"Co": 1.96}], "their_moment_within_spheres_in_the_crystal_μB": [{"Co": 1.6}, {"Co": 1.6}]}, "ground_state": {"method": "r²SCAN", "program": "dft", "energy_above_hull_meV_per_atom": 15, "magnetic_order": "ferromagnetic"}, "notes_on_the_results": {"notes": ["Another cut of this face gives 2.79 J/m², as the mean of its two sides.", "Another cut of this face gives 2.82 J/m²."]}, "run_times": {"this_property": ["The learned potential PET-OMat, first guess at the structure, which DFT may not use (6 atoms): 11 s on 4 vCPUs (AMD EPYC).", "The learned potential PET-OMat, screening and relaxations of candidate slabs, 3 runs (at most 96 atoms): from 39 s (1 face) to 1.9 min (7 faces) on 16 vCPUs (AMD EPYC), summing to 3.2 min.", "r²SCAN relaxation in a fixed cell, 4 runs (spin-polarised, cell with vacuum): from 91 s (18 atoms, 64 k-points, 5 steps) to 2.5 h (60 atoms, 24 k-points, 13 steps) on 16 vCPUs (AMD EPYC), summing to 2.9 h.", "r²SCAN relaxation in a fixed cell (30 atoms, 48 k-points, spin-polarised, cell with vacuum, 16 steps): 92 min on 32 vCPUs (Intel Xeon).", "r²SCAN single point, 6 runs (spin-polarised): from 62 s (18 atoms, 144 k-points, cell with vacuum) to 25 min (30 atoms, 96 k-points, cell with vacuum) on 16 vCPUs (AMD EPYC), summing to 54 min.", "r²SCAN single point, 2 runs (6 atoms, spin-polarised): 7.4 min (2,448 k-points) and 8.8 min (2,880 k-points) on 4 vCPUs (AMD EPYC).", "r²SCAN single point (60 atoms, 48 k-points, spin-polarised, cell with vacuum): 46 min on 32 vCPUs (AMD EPYC).", "r²SCAN relaxation in a fixed cell, with its SCF unconverged (48 atoms, 36 k-points, spin-polarised, cell with vacuum, 3 steps): 1.7 h on 16 vCPUs (AMD EPYC).", "r²SCAN relaxation in a fixed cell, unfinished (48 atoms, 36 k-points, spin-polarised, cell with vacuum): 5.0 h on 32 vCPUs (AMD EPYC).", "Together these used 323 vCPU-hours.", "These runs were for 6 cuts of its faces together."]}}